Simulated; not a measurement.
{"formula": "Ni5Ga2Sb", "space_group": "I4/mmm", "property": "relaxed structure and formation energy", "method": {"name": "r²SCAN", "program": "dft", "known_error": "On magnetic metals in our tests, it missed measured formation enthalpies by 0.08 eV per atom and volumes by 2% on average. Its competing phases and elements may have used any of our builds. Put on one zero, their energies agreed within 0.13 meV per atom in nine of ten, but about one magnetic run in fifty ended in another state."}, "notes": ["A learned potential took the relaxation's first steps, and DFT finished it. No distortion of lower symmetry was looked for, except any that an order of spins or orbitals brings, so the crystal may be unstable against one.", "The values with spin–orbit coupling rest on a further run, with no atom moved and the spins started along c. All the others leave it out.", "The hull is built from a list of measured and predicted phases of these elements, in the same method. Most of those were relaxed by a learned potential and then loosely by DFT, which in a few left the potential's cell as it was.", "In our tests the cohesive energies of 22 transition metals missed by 0.4 eV per atom on average, and a compound carries its elements' errors in proportion.", "The states at the Fermi level are averaged over about 0.1 eV.", "A label such as Ni1 counts that element's sites, in the structure's order.", "Our list of phases has no other structure of this formula, so none was compared."], "caution": "Some of these results are doubtful; see the notes after them.", "structure": {"cell": {"a": 3.746, "c": 14.005}, "sites": [["Ni", "2a", 0, 0, 0], ["Ni", "8g", 0, 0.5, 0.1317], ["Ga", "4e", 0, 0, 0.2448], ["Sb", "2b", 0, 0, 0.5]], "relaxed_in": "r²SCAN", "before_relaxation": {"source": "a calculated one from the Alexandria database", "space_group": "I4/mmm", "cell": {"a": 3.794, "c": 14.146}, "sites": [["Ni", "2a", 0, 0, 0], ["Ni", "8g", 0, 0.5, 0.1315], ["Ga", "4e", 0, 0, 0.2449], ["Sb", "2b", 0, 0, 0.5]]}}, "values": {"formation_energy_eV_per_atom": -0.226, "energy_above_hull_meV_per_atom": 93, "cohesive_energy_eV_per_atom": 4.16, "band_gap_eV": 0.0, "states_at_fermi_level_per_eV_per_atom": 0.46, "unenhanced_sommerfeld_coefficient_mJ_per_K2_per_mol_of_atoms": 1.09, "density_g_per_cm3": 9.37, "volume_Å3_per_atom": 12.29, "magnetic_order": "ferromagnetic", "kind_of_order_is_decided_in_this_method": false, "net_moment_μB_per_formula_unit": 0.43, "formation_energy_with_spin_orbit_eV_per_atom": -0.225, "band_gap_with_spin_orbit_eV": 0.0, "states_at_fermi_level_with_spin_orbit_per_eV_per_atom": 0.47, "dimensions_of_bonding": 3, "is_polar": false, "nearest_neighbours_Å": {"Ni–Ga": 2.45, "Ni–Ni": 2.63, "Ni–Sb": 2.63}, "neighbours": {"Ni1": "8 Ni at 2.63 Å and 4 Sb at 2.65 Å [cuboctahedron]", "Ni2": "4 Ga (2 at 2.45 and 2 at 2.55 Å), 6 Ni (2 at 2.63 and 4 at 2.65 Å) and 2 Sb at 2.63 Å [cuboctahedron]", "Ga": "8 Ni (4 at 2.45 and 4 at 2.55 Å) and 4 Ga at 2.65 Å [cuboctahedron]", "Sb": "12 Ni (8 at 2.63 and 4 at 2.65 Å) [cuboctahedron]"}, "shortest_distances_of_other_pairs_Å": {"Ga–Sb": 3.57, "Sb–Sb": 3.75}, "lowest_mixture_of_other_formulas": [{"formula": "Ni3GaSb", "space_group": "P-6m2", "share_of_atoms": 0.625, "formation_energy_eV_per_atom": -0.312, "structure_is_from": "our own calculations"}, {"formula": "Ni2Ga", "space_group": "Pmma", "share_of_atoms": 0.375, "formation_energy_eV_per_atom": -0.333, "structure_is_by_analogy": true}], "energy_above_that_mixture_meV_per_atom": 93}, "notes_on_the_results": {"notes": ["The formation energy is relative to ferromagnetic fcc Ni, α-Ga and rhombohedral Sb.", "The magnetic order is undecided, since the lowest states are too close to rank with confidence. DFT often gives a metal weak moments that the real one lacks, so this one's may not be real."]}, "run_times": {"relaxation_and_ground_state": ["The learned potential PET-OMat, first guess at the structure, which DFT may not use (8 atoms): 7 s on 4 vCPUs (Intel Xeon).", "r²SCAN single point, 11 runs: from 8 s (8 atoms, 400 k-points, light settings) to 41 s (8 atoms, 400 k-points, spin-polarised, light settings) on 4 vCPUs (AMD EPYC), summing to 4.0 min.", "r²SCAN single point (16 atoms, 200 k-points, spin-polarised, light settings): 31 s on 16 vCPUs (AMD EPYC).", "r²SCAN relaxation (8 atoms, 400 k-points, spin-polarised, 6 steps): 11 s on 16 vCPUs (AMD EPYC).", "r²SCAN single point with band energies (8 atoms, 1,125 k-points, bands at 223 k-points, spin-polarised): 19 s on 16 vCPUs (AMD EPYC).", "r²SCAN single point with density of states (8 atoms, 243 k-points, 1,944-point k-mesh for the density of states, spin-polarised): 12 s on 16 vCPUs (AMD EPYC).", "r²SCAN+SOC single point with density of states (8 atoms, 243 k-points, 1,944-point k-mesh for the density of states): 34 s on 16 vCPUs (AMD EPYC).", "Together these used 45 vCPU-minutes."]}}